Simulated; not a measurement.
{"material": "amorphous SiO₂/largely crystalline HfO₂ with an oxide layer of 50% Nb and 50% Zr, at 10.9×10¹⁴ cations/cm²", "family": "thinner and thicker dipole layers between amorphous silica and largely crystalline hafnia", "design": {"dopant": "Zr", "codopant": "Nb", "share": 50, "cations": 12}, "added_cations_1e14_per_cm2": {"Nb": 5.44, "Zr": 5.44}, "method": "Learned potentials made this structure. NEP89 quenched the two films, and PET-MAD relaxed them, and then, with every mass set to 25 u, melted the middle of the stack at 5000 K, held it at 3200 K for 4.5 ps, cooled it to 1400 K in 9 ps and then to 100 K, and relaxed it. r²SCAN at 500 eV (PAW, Γ point, dipole correction) then relaxed it for up to 12 steps, towards 0.12 eV/Å. Atoms tagged 0 stayed where the potentials put them, and those tagged 2 moved as one body. The undoped stacks' and crystalline oxides' values were calculated beforehand in the DFT code, with the same PAW files. A threshold shift is the vacuum step of a blank, which is the same stack with a layer of HfO₂, less this stack's. The blank's layer has as many cations as this one. What HSE06 adds to the blank is taken from a blank with eight. No cell was tested for whether bonds still join the silica to the hafnia.", "check_against_measurements": "At this dose the method failed its check. With La, Al and Y, mean shifts from the blank were 0.37 V off, where predicting no shift gives 0.29, though the three came out in the measured order. From the stack with no layer, which wasn't the check's zero, they were 0.20 V off. The measured values were interpolated or scaled from other doses, and the other elements and quantities are unchecked at this one. No measured shift was compared for Nb. No measured shift was compared for Zr.", "limits": "There is no silicon channel, gate metal or fixed charge, and the layer was put at the interface by hand. The potentials have no explicit long-range electrostatics. PET-MAD's energies favour large dipoles more than r²SCAN's do, so it probably exaggerates differences between layers. The slab's free faces can set its gap. The melt's height is fixed by an assumed volume for each oxide, which the added thickness mostly repeats.", "note": "This is one small glass. Its step scatters from glass to glass by 0.6 to 1.2 V, depending on the layer, so only the mean of many is a prediction. A state's shares are as the DFT code divides it among the atoms, and another division would give other shares.", "zero_of_the_shifts": "The blank only adds HfO₂ to HfO₂, which should shift nothing, yet its vacuum step lies 0.41 ± 0.05 V from that of the stack with no layer, for an unknown cause. So the zero of these shifts is unsure by about that much, and those from the blank were mostly more negative than the measured ones. This layer's mean shift is negative from the blank and positive from the stack with no layer, so the calculation doesn't show which way it moves a threshold.", "threshold_shift_of_all_cells_V": {"mean": -0.252, "standard_error": 0.07, "cells": 127, "mean_from_the_stack_with_no_layer": 0.148}, "r2SCAN": {"vacuum_step_hafnia_less_silica_eV": -1.448, "slab_gap_eV": 3.394, "highest_filled_state_shares": {"Si": 0.0, "O": 0.96, "Hf": 0.04, "Zr": 0.0, "Nb": 0.0}, "lowest_empty_state_shares": {"Si": 0.0, "O": 0.3, "Hf": 0.05, "Zr": 0.04, "Nb": 0.61}, "threshold_shift_V": -0.006, "largest_force_left_eV_per_angstrom": 0.052, "dopants": {"Nb": {"effective_coordination_number": 4.89, "oxygen_bond_angstrom": 1.94, "share_of_its_oxygens_on_Si": 0.27, "share_of_its_oxygens_on_Hf": 0.39}, "Zr": {"effective_coordination_number": 5.6, "oxygen_bond_angstrom": 2.108, "share_of_its_oxygens_on_Si": 0.29, "share_of_its_oxygens_on_Hf": 0.32}}, "Si_O_Si_bridges": 40, "oxygens_on_one_Si": 16, "O_O_bonds": 0}, "structure_from_the_learned_potentials": {"cell_angstrom": [10.5, 10.5, 31.0], "elements": "Si O O O O Si O Si O O O O O O O O Si O O O O Si Si O Si Si Si Si O O O O O O O O O Si O O O Si Si O O O Si O Si Si Si Si O O Si O O O O O O O Si Si O O Si Si O Si O O O O O O O Hf O O O O O O Hf Hf Hf Hf Hf Hf Hf O O Hf Hf Hf Hf Hf Hf Hf Hf Hf Hf O O O O O Hf O O O Hf O O Hf O O O O O O O O O O O O O Hf O O Hf O O O O O Hf O O O O O O O O O O O Zr O Zr Zr Zr O Nb O O O O Nb O Zr O Zr O O Nb O Nb O O O O O Nb O O O Nb O O", "tags": "000001100110010111111111100010001000000110111110011101001001010011111110221112121112121112222121111112212212211121221112221222122211222211122112111111111111111111111111111111111111111", "positions_angstrom": [[9.438, 1.567, 7.461], [3.667, 6.087, 7.62], [10.252, 8.343, 5.84], [7.912, 2.169, 7.614], [0.241, 3.894, 8.742], [10.293, 10.424, 12.896], [5.484, 4.573, 14.076], [0.986, 3.529, 7.368], [6.335, 0.138, 7.375], [5.881, 6.43, 12.054], [5.977, 0.437, 11.652], [3.45, 8.221, 9.144], [4.907, 9.695, 5.483], [1.06, 2.19, 10.9], [9.073, 8.654, 8.34], [4.228, 2.277, 14.398], [0.812, 6.876, 11.562], [7.782, 2.498, 11.217], [1.135, 5.769, 10.406], [2.828, 10.28, 14.557], [4.202, 9.165, 12.457], [6.501, 6.368, 10.563], [8.062, 4.091, 11.407], [0.676, 9.167, 13.296], [10.347, 5.068, 9.731], [6.342, 1.71, 7.73], [2.511, 9.424, 8.553], [1.383, 8.343, 6.044], [1.012, 3.408, 15.543], [2.467, 2.821, 7.491], [5.47, 8.047, 7.424], [5.261, 2.635, 6.914], [7.746, 4.826, 12.836], [9.355, 0.16, 6.68], [1.267, 4.969, 6.694], [10.402, 2.577, 6.605], [9.43, 6.233, 9.08], [3.481, 10.419, 5.895], [10.253, 1.352, 8.855], [1.748, 10.332, 9.674], [7.159, 4.908, 10.329], [2.72, 5.62, 6.374], [5.558, 2.949, 13.783], [9.58, 4.356, 10.954], [5.968, 1.863, 9.386], [5.291, 6.417, 9.541], [0.818, 2.617, 12.433], [7.583, 8.795, 6.095], [6.082, 9.27, 6.56], [6.257, 1.902, 11.015], [5.609, 9.852, 12.804], [9.047, 7.672, 9.657], [2.229, 6.995, 5.61], [10.102, 0.108, 11.279], [9.071, 9.065, 6.751], [2.196, 9.582, 5.325], [9.957, 3.256, 13.173], [1.453, 8.596, 7.65], [3.56, 4.339, 5.707], [7.533, 7.587, 10.236], [3.37, 10.364, 7.536], [2.137, 7.752, 11.746], [4.518, 7.212, 8.432], [3.714, 2.834, 6.394], [2.145, 6.665, 18.539], [10.088, 7.82, 10.926], [8.118, 5.399, 18.484], [6.444, 5.679, 13.374], [5.629, 10.138, 14.435], [0.538, 0.826, 10.146], [5.47, 2.853, 12.114], [3.457, 1.497, 5.464], [0.414, 9.808, 23.648], [3.918, 2.034, 23.857], [7.491, 5.769, 19.955], [7.639, 7.994, 16.39], [8.922, 0.09, 13.765], [7.416, 0.561, 25.237], [5.629, 3.316, 22.097], [7.412, 9.807, 23.65], [1.955, 3.467, 13.161], [2.222, 3.314, 21.941], [6.944, 2.37, 14.489], [5.664, 6.968, 25.668], [7.241, 4.377, 21.513], [3.916, 0.56, 25.236], [5.585, 1.489, 19.382], [7.553, 10.028, 21.41], [5.805, 7.266, 20.309], [2.165, 8.399, 24.133], [9.165, 3.152, 24.153], [9.163, 4.526, 25.622], [2.166, 1.711, 25.672], [7.337, 9.384, 18.036], [5.665, 8.398, 24.133], [0.315, 9.871, 21.533], [8.998, 2.099, 19.348], [2.197, 1.936, 20.081], [5.85, 6.729, 16.493], [4.058, 4.547, 21.537], [3.931, 9.887, 21.433], [7.414, 5.818, 25.247], [3.914, 5.818, 25.247], [3.844, 8.155, 20.191], [9.164, 6.967, 25.668], [5.663, 9.772, 25.6], [9.267, 6.478, 18.001], [2.163, 4.526, 25.622], [5.666, 3.15, 24.154], [3.744, 0.551, 19.712], [6.0, 7.701, 18.271], [2.155, 8.59, 22.03], [0.414, 5.817, 25.246], [3.058, 1.398, 16.634], [3.913, 4.558, 23.668], [0.416, 0.561, 25.236], [9.161, 8.781, 22.067], [6.955, 5.275, 17.389], [5.613, 0.062, 17.775], [0.414, 4.559, 23.666], [5.664, 4.526, 25.621], [7.415, 4.56, 23.667], [0.387, 3.078, 20.089], [0.415, 2.036, 23.857], [9.168, 9.771, 25.601], [2.164, 6.967, 25.666], [7.255, 2.926, 20.051], [3.915, 7.282, 23.851], [0.414, 7.281, 23.849], [9.165, 8.397, 24.133], [0.382, 5.882, 20.16], [9.153, 3.807, 21.996], [2.167, 3.15, 24.153], [9.166, 1.71, 25.675], [7.414, 7.281, 23.85], [7.417, 2.036, 23.858], [0.842, 0.901, 18.866], [9.332, 0.704, 21.067], [0.549, 4.461, 21.562], [5.668, 1.711, 25.675], [2.166, 9.773, 25.601], [5.25, 2.941, 17.875], [5.716, 5.829, 21.779], [3.91, 9.806, 23.648], [0.209, 0.778, 15.937], [5.656, 8.602, 21.952], [2.52, 9.429, 17.355], [3.994, 3.052, 20.066], [4.438, 8.22, 16.192], [0.837, 1.181, 13.272], [4.215, 10.31, 16.234], [6.934, 8.881, 12.771], [9.628, 7.081, 16.075], [2.504, 7.482, 16.623], [0.597, 5.068, 18.28], [9.306, 5.232, 15.148], [7.654, 8.977, 14.51], [4.101, 5.633, 16.829], [6.584, 6.826, 14.53], [7.706, 10.36, 15.997], [2.386, 5.858, 21.58], [4.086, 4.299, 18.213], [9.418, 9.604, 17.949], [2.314, 1.887, 14.884], [4.539, 5.498, 19.626], [8.532, 1.55, 15.473], [8.674, 1.984, 17.37], [7.363, 8.632, 20.015], [2.56, 8.711, 13.356], [9.184, 4.154, 18.605], [2.029, 7.342, 20.359], [0.61, 8.389, 16.327], [2.614, 7.336, 14.538], [0.495, 6.055, 12.963], [5.708, 0.538, 21.28], [0.93, 5.899, 16.412], [0.3, 4.616, 14.285], [2.247, 3.816, 18.319], [7.492, 0.55, 19.369], [0.739, 8.639, 19.98], [0.595, 10.195, 17.375], [9.122, 7.961, 14.291], [2.018, 0.601, 21.549]]}, "structure_after_r2SCAN": {"cell_angstrom": [10.5, 10.5, 31.0], "elements": "Si O O O O Si O Si O O O O O O O O Si O O O O Si Si O Si Si Si Si O O O O O O O O O Si O O O Si Si O O O Si O Si Si Si Si O O Si O O O O O O O Si Si O O Si Si O Si O O O O O O O Hf O O O O O O Hf Hf Hf Hf Hf Hf Hf O O Hf Hf Hf Hf Hf Hf Hf Hf Hf Hf O O O O O Hf O O O Hf O O Hf O O O O O O O O O O O O O Hf O O Hf O O O O O Hf O O O O O O O O O O O Zr O Zr Zr Zr O Nb O O O O Nb O Zr O Zr O O Nb O Nb O O O O O Nb O O O Nb O O", "tags": "000001100110010111111111100010001000000110111110011101001001010011111110221112121112121112222121111112212212211121221112221222122211222211122112111111111111111111111111111111111111111", "positions_angstrom": [[9.438, 1.567, 7.461], [3.667, 6.087, 7.62], [10.252, 8.343, 5.84], [7.912, 2.169, 7.614], [0.241, 3.894, 8.742], [10.633, 10.425, 12.783], [5.56, 4.523, 13.973], [0.986, 3.529, 7.368], [6.335, 0.138, 7.375], [5.927, 6.358, 11.989], [6.301, 0.4, 11.439], [3.45, 8.221, 9.144], [4.907, 9.695, 5.483], [1.059, 2.291, 10.872], [9.073, 8.654, 8.34], [4.45, 2.163, 14.45], [0.959, 6.94, 11.466], [7.905, 2.53, 11.098], [1.225, 5.824, 10.301], [3.154, 10.232, 14.398], [4.533, 9.161, 12.206], [6.555, 6.353, 10.503], [8.175, 4.112, 11.324], [1.0, 9.182, 13.203], [10.41, 5.104, 9.712], [6.342, 1.71, 7.73], [2.511, 9.424, 8.553], [1.383, 8.343, 6.044], [1.322, 3.431, 15.614], [2.467, 2.821, 7.491], [5.47, 8.047, 7.424], [5.261, 2.635, 6.914], [7.837, 4.762, 12.766], [9.355, 0.16, 6.68], [1.267, 4.969, 6.694], [10.402, 2.577, 6.605], [9.43, 6.233, 9.08], [3.481, 10.419, 5.895], [10.253, 1.352, 8.855], [1.84, 10.416, 9.649], [7.264, 4.916, 10.249], [2.72, 5.62, 6.374], [5.699, 2.903, 13.729], [9.72, 4.411, 11.008], [5.975, 1.928, 9.347], [5.33, 6.403, 9.502], [0.881, 2.658, 12.438], [7.583, 8.795, 6.095], [6.082, 9.27, 6.56], [6.392, 1.917, 10.926], [5.936, 9.834, 12.585], [9.084, 7.682, 9.654], [2.229, 6.995, 5.61], [10.266, 0.097, 11.217], [9.071, 9.065, 6.751], [2.196, 9.582, 5.325], [10.104, 3.115, 13.388], [1.453, 8.596, 7.65], [3.56, 4.339, 5.707], [7.57, 7.589, 10.224], [3.37, 10.364, 7.536], [2.289, 7.832, 11.543], [4.518, 7.212, 8.432], [3.714, 2.834, 6.394], [2.566, 6.69, 18.133], [10.168, 7.837, 10.889], [8.576, 5.551, 18.154], [6.546, 5.614, 13.283], [5.989, 10.206, 14.193], [0.625, 0.904, 10.103], [5.56, 2.74, 12.077], [3.457, 1.497, 5.464], [0.92, 9.986, 23.241], [4.425, 2.212, 23.45], [8.011, 5.964, 19.636], [8.045, 8.144, 16.081], [9.254, 0.199, 13.602], [7.923, 0.74, 24.83], [6.126, 3.475, 21.696], [7.919, 9.985, 23.243], [2.023, 3.582, 13.1], [2.714, 3.463, 21.522], [7.144, 2.42, 14.348], [6.171, 7.146, 25.261], [7.74, 4.531, 21.128], [4.423, 0.738, 24.829], [6.073, 1.644, 19.026], [8.07, 10.222, 21.053], [6.324, 7.432, 19.982], [2.671, 8.577, 23.726], [9.672, 3.33, 23.746], [9.67, 4.704, 25.215], [2.673, 1.89, 25.265], [7.805, 9.55, 17.714], [6.172, 8.576, 23.726], [0.821, 10.056, 21.076], [9.474, 2.263, 18.989], [2.701, 2.059, 19.723], [6.26, 6.866, 16.263], [4.566, 4.711, 21.143], [4.412, 10.024, 21.049], [7.921, 5.996, 24.84], [4.421, 5.997, 24.84], [4.327, 8.278, 19.805], [9.671, 7.145, 25.261], [6.17, 9.951, 25.193], [9.727, 6.586, 17.616], [2.669, 4.704, 25.214], [6.173, 3.328, 23.746], [4.219, 0.695, 19.357], [6.476, 7.894, 17.985], [2.626, 8.738, 21.612], [0.921, 5.996, 24.839], [3.194, 1.3, 16.596], [4.42, 4.736, 23.26], [0.922, 0.74, 24.829], [9.695, 8.966, 21.66], [7.336, 5.383, 17.154], [6.036, 0.188, 17.475], [0.92, 4.738, 23.259], [6.171, 4.704, 25.214], [7.922, 4.738, 23.26], [0.933, 3.297, 19.582], [0.922, 2.215, 23.45], [9.674, 9.949, 25.194], [2.67, 7.146, 25.259], [7.708, 3.09, 19.662], [4.422, 7.46, 23.444], [0.921, 7.459, 23.442], [9.672, 8.575, 23.726], [0.85, 5.996, 19.754], [9.661, 3.926, 21.565], [2.674, 3.328, 23.746], [9.673, 1.888, 25.268], [7.921, 7.459, 23.443], [7.924, 2.214, 23.451], [1.225, 0.895, 18.748], [9.794, 0.91, 20.748], [1.045, 4.611, 21.154], [6.174, 1.889, 25.268], [2.673, 9.951, 25.194], [5.699, 3.017, 17.449], [6.208, 5.982, 21.432], [4.417, 9.985, 23.241], [0.679, 0.774, 15.718], [6.123, 8.764, 21.581], [2.975, 9.396, 17.19], [4.512, 3.194, 19.683], [4.876, 8.363, 15.924], [1.188, 1.172, 13.116], [4.598, 10.416, 15.995], [7.253, 8.875, 12.592], [10.018, 7.222, 15.708], [2.971, 7.547, 16.28], [1.061, 5.074, 17.92], [9.621, 5.299, 14.963], [8.018, 9.186, 14.297], [4.528, 5.776, 16.498], [6.87, 6.762, 14.358], [8.099, 10.565, 15.755], [2.869, 6.008, 21.172], [4.61, 4.416, 17.858], [9.888, 9.665, 17.637], [2.443, 1.856, 14.883], [5.055, 5.642, 19.266], [8.89, 1.814, 15.122], [9.192, 2.167, 17.017], [7.875, 8.806, 19.696], [2.912, 8.734, 13.122], [9.616, 4.298, 18.297], [2.533, 7.469, 19.932], [1.068, 8.439, 16.045], [3.103, 7.314, 14.217], [0.761, 6.124, 12.893], [6.196, 0.687, 20.903], [1.373, 5.943, 15.914], [0.759, 4.759, 14.325], [2.79, 3.943, 17.927], [7.994, 0.726, 18.995], [1.234, 8.752, 19.555], [1.106, 10.217, 17.17], [9.415, 8.07, 13.98], [2.537, 0.768, 21.222]]}, "run_times": ["melt and quench of 2 cells with the learned potential PET-MAD, 64 runs (183 atoms): 2,606 to 5,944 s each on 4 vCPUs (AMD EPYC, Intel Xeon).", "r²SCAN relaxation, 127 runs (183 atoms): 111 to 763 s each on 16 vCPUs (AMD EPYC, Intel Xeon).", "HSE06 single point, 4 runs (183 atoms): 611 to 882 s each on 16 vCPUs (AMD EPYC, Intel Xeon)."]}